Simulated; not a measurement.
{"formula": "K2ZrGe2O7", "space_group": "C2/c", "property": "phonon spectrum", "method": {"name": "harmonic phonons by finite displacements in r²SCAN", "program": "The DFT code for the forces and phonopy 4.13 for the interpolation, with our own scripts for the force constants and sums", "known_error": "In our tests of r²SCAN on insulators without moments, the highest optical frequency at Γ, without any longitudinal shift, was typically 1.3% from the measured one (91 crystals) and the entropy at 298 K 1.2% (62), with nine in ten within about 6 and 4%, but one soft polar mode was 30% too low."}, "notes": ["The force constants are from frozen waves at 6 distinct wavevectors, on a superlattice that is at least 11 Å across.", "The LO–TO splitting is from Born charges and ε∞ found by perturbation theory with r²SCAN.", "The optical frequencies at Γ are without the shift of the longitudinal modes.", "The sums over the modes are given whether or not the crystal survives to each temperature, and leave out anharmonicity and thermal expansion.", "An instability between the calculated wavevectors could be missed, as could a weak one to a uniform strain.", "The Debye temperature is that of a Debye spectrum with the same mean frequency, and can lie far from the usual one, which rests on the sound waves.", "The dispersion's lines are in the reciprocal axes of the conventional cell, and run from Γ up to the wave that doubles the primitive cell. A point with * is interpolated, which is least sure for the lowest branches, and can make a real mode imaginary. At ζ = 0 the longitudinal modes have their shift for that direction.", "Wavevectors q are in the reciprocal axes of the conventional cell.", "The remaining notes are on the crystal's structure and ground state.", "The gap in r²SCAN is typically 20 to 30% too narrow, by our tests."], "values": {"has_imaginary_modes": false, "highest_frequency_cm-1": 919, "optical_frequencies_at_gamma_cm-1": [52, 60, 80, 81, 85, 89, 99, 104, 105, 119, 123, 124, 125, 131, 134, 136, 138, 155, 162, 163, 164, 186, 198, 199, 202, 215, 224, 241, 243, 249, 250, 254, 260, 274, 277, 293, 293, 302, 306, 308, 311, 324, 342, 350, 357, 383, 385, 398, 401, 418, 444, 457, 489, 532, 533, 713, 714, 741, 742, 742, 757, 760, 777, 778, 844, 858, 866, 883, 884], "highest_longitudinal_frequency_at_gamma_cm-1": 901, "frequencies_at_zone_boundary_cm-1": {"q = (1, 0, 0)": [28, 76, 81, 82, 85, 88, 90, 98, 105, 114, 115, 116, 116, 130, 136, 144, 144, 146, 150, 154, 158, 176, 179, 183, 189, 203, 206, 208, 213, 217, 227, 227, 236, 242, 250, 262, 267, 274, 279, 279, 302, 314, 325, 328, 329, 341, 364, 371, 402, 402, 405, 410, 441, 445, 446, 452, 531, 537, 727, 739, 742, 745, 757, 757, 760, 763, 841, 847, 863, 871, 902, 909], "q = (0, 0, 1/2)": [35, 35, 39, 39, 65, 65, 84, 84, 98, 98, 104, 104, 115, 115, 128, 128, 134, 134, 138, 138, 162, 162, 177, 177, 178, 178, 200, 200, 226, 226, 238, 238, 251, 251, 260, 260, 281, 281, 299, 299, 304, 304, 317, 317, 340, 340, 349, 349, 384, 384, 407, 407, 449, 449, 484, 484, 532, 532, 714, 714, 742, 742, 758, 758, 778, 778, 841, 841, 863, 863, 884, 884], "q = (1/2, 1/2, 0)": [48, 74, 77, 78, 88, 88, 91, 93, 97, 106, 106, 113, 120, 124, 128, 133, 142, 147, 148, 156, 162, 170, 174, 177, 181, 188, 202, 206, 209, 219, 224, 232, 236, 240, 254, 262, 266, 270, 278, 288, 308, 311, 316, 332, 343, 344, 360, 388, 393, 401, 403, 415, 422, 431, 439, 453, 550, 555, 713, 736, 740, 742, 742, 751, 767, 773, 827, 843, 861, 865, 908, 919], "q = (1, 0, 1/2)": [56, 56, 82, 82, 91, 91, 94, 94, 105, 105, 119, 119, 121, 121, 136, 136, 145, 145, 153, 153, 175, 175, 182, 182, 189, 189, 208, 208, 211, 211, 226, 226, 241, 241, 256, 256, 277, 277, 290, 290, 294, 294, 319, 319, 343, 343, 366, 366, 403, 403, 410, 410, 438, 438, 452, 452, 534, 534, 735, 735, 741, 741, 757, 757, 762, 762, 844, 844, 867, 867, 905, 905], "q = (1/2, 1/2, 1/2)": [62, 66, 73, 77, 85, 85, 91, 93, 102, 103, 111, 115, 116, 121, 126, 136, 139, 147, 155, 155, 163, 172, 173, 176, 177, 186, 201, 204, 212, 218, 223, 235, 237, 244, 252, 256, 270, 270, 283, 295, 296, 303, 321, 333, 342, 354, 360, 383, 396, 398, 405, 410, 424, 429, 443, 453, 550, 555, 713, 732, 741, 742, 746, 750, 767, 773, 828, 844, 855, 868, 908, 919]}, "dispersion_cm-1": {"(ζ, 0, 0)": {"ζ = 0": [0, 0, 0, 52, 62, 80, 81, 85, 92, 99, 104, 105, 123, 124, 125, 127, 131, 134, 136, 141, 155, 162, 163, 164, 186, 198, 199, 202, 215, 224, 241, 249, 250, 253, 254, 274, 277, 286, 293, 297, 306, 308, 311, 324, 342, 350, 357, 367, 383, 385, 401, 407, 420, 444, 457, 489, 532, 533, 714, 733, 742, 742, 748, 760, 777, 778, 844, 858, 859, 877, 883, 884], "ζ = 1/2*": [49, 53, 70, 72, 81, 83, 90, 96, 96, 99, 108, 116, 127, 127, 128, 132, 140, 141, 145, 146, 152, 153, 162, 171, 197, 202, 204, 207, 209, 226, 227, 231, 252, 255, 260, 262, 271, 276, 285, 295, 304, 307, 322, 328, 340, 343, 348, 372, 385, 388, 408, 418, 428, 434, 454, 474, 532, 534, 722, 732, 742, 744, 755, 758, 768, 771, 848, 855, 863, 865, 891, 901], "ζ = 1": [28, 76, 81, 82, 85, 88, 90, 98, 105, 114, 115, 116, 116, 130, 136, 144, 144, 146, 150, 154, 158, 176, 179, 183, 189, 203, 206, 208, 213, 217, 227, 227, 236, 242, 250, 262, 267, 274, 279, 279, 302, 314, 325, 328, 329, 341, 364, 371, 402, 402, 405, 410, 441, 445, 446, 452, 531, 537, 727, 739, 742, 745, 757, 757, 760, 763, 841, 847, 863, 871, 902, 909]}, "(0, ζ, 0)": {"ζ = 0": [0, 0, 0, 52, 60, 80, 81, 85, 89, 100, 104, 105, 119, 123, 124, 125, 131, 134, 136, 138, 160, 162, 163, 164, 187, 198, 199, 202, 215, 225, 243, 247, 249, 254, 260, 274, 275, 284, 293, 293, 302, 308, 311, 324, 341, 342, 350, 357, 383, 398, 401, 416, 418, 444, 457, 496, 532, 549, 713, 721, 741, 742, 742, 757, 777, 778, 832, 844, 866, 883, 884, 901], "ζ = 1/2*": [58, 74, 76, 82, 82, 91, 102, 102, 105, 109, 112, 115, 117, 125, 127, 129, 137, 140, 152, 153, 164, 168, 173, 173, 187, 191, 202, 204, 208, 209, 214, 220, 244, 249, 258, 258, 266, 278, 282, 293, 306, 310, 323, 328, 333, 344, 361, 377, 393, 397, 404, 405, 432, 441, 447, 448, 550, 556, 724, 729, 734, 741, 743, 747, 773, 773, 828, 847, 850, 868, 912, 916], "ζ = 1": [28, 76, 81, 82, 85, 88, 90, 98, 105, 114, 115, 116, 116, 130, 136, 144, 144, 146, 150, 154, 158, 176, 179, 183, 189, 203, 206, 208, 213, 217, 227, 227, 236, 242, 250, 262, 267, 274, 279, 279, 302, 314, 325, 328, 329, 341, 364, 371, 402, 402, 405, 410, 441, 445, 446, 452, 531, 537, 727, 739, 742, 745, 757, 757, 760, 763, 841, 847, 863, 871, 902, 909]}, "(0, 0, ζ)": {"ζ = 0": [0, 0, 0, 52, 62, 80, 81, 85, 99, 104, 105, 109, 121, 123, 124, 125, 131, 134, 136, 142, 155, 162, 163, 164, 186, 198, 200, 202, 217, 224, 241, 244, 249, 250, 254, 260, 277, 292, 293, 300, 306, 308, 311, 323, 324, 342, 350, 357, 383, 385, 401, 412, 444, 457, 477, 489, 532, 533, 714, 714, 742, 742, 757, 760, 777, 778, 838, 844, 858, 866, 883, 884], "ζ = 1/4*": [18, 21, 34, 47, 55, 80, 83, 85, 98, 102, 107, 107, 108, 120, 127, 127, 131, 133, 139, 141, 157, 163, 166, 168, 184, 191, 200, 200, 221, 226, 238, 242, 250, 253, 254, 261, 278, 288, 295, 302, 304, 306, 314, 319, 331, 342, 349, 353, 383, 385, 403, 411, 445, 454, 480, 487, 532, 533, 714, 714, 742, 742, 757, 760, 777, 778, 839, 843, 860, 865, 884, 884], "ζ = 1/2": [35, 35, 39, 39, 65, 65, 84, 84, 98, 98, 104, 104, 115, 115, 128, 128, 134, 134, 138, 138, 162, 162, 177, 177, 178, 178, 200, 200, 226, 226, 238, 238, 251, 251, 260, 260, 281, 281, 299, 299, 304, 304, 317, 317, 340, 340, 349, 349, 384, 384, 407, 407, 449, 449, 484, 484, 532, 532, 714, 714, 742, 742, 758, 758, 778, 778, 841, 841, 863, 863, 884, 884]}}, "density_of_states": {"bin_width_cm-1": 50, "percent_of_modes": [1, 11, 15, 11, 9, 10, 8, 5, 7, 2, 2, 1, 0, 0, 7, 4, 3, 4, 2]}, "mean_frequency_cm-1": 346, "mean_frequency_by_element_cm-1": {"K": 124, "Zr": 226, "Ge": 304, "O": 439}, "debye_temperature_of_the_mean_frequency_K": 664, "widest_gap_cm-1": 157, "branch_groups": [{"branches": 56, "range_cm-1": [0, 496], "kinetic_energy_percent": {"O": 50, "K": 21, "Ge": 18, "Zr": 11}}, {"branches": 2, "range_cm-1": [531, 556], "kinetic_energy_percent": {"O": 76, "Ge": 23}}, {"branches": 8, "range_cm-1": [713, 778], "kinetic_energy_percent": {"O": 86, "Ge": 14}}, {"branches": 6, "range_cm-1": [827, 919], "kinetic_energy_percent": {"O": 93}}], "zero_point_energy_meV_per_atom": 64.4, "vibrational_free_energy_meV_per_atom": {"50 K": 64, "100 K": 62, "200 K": 51, "298 K": 31, "600 K": -65, "1000 K": -247}, "vibrational_entropy_J_per_K_mol_atoms": {"50 K": 1.9, "100 K": 6.5, "200 K": 15.4, "298 K": 22.5, "600 K": 37.4, "1000 K": 49.5}, "isochoric_heat_capacity_J_per_K_mol_atoms": {"50 K": 4.1, "100 K": 9.7, "200 K": 16.0, "298 K": 19.3, "600 K": 23.0, "1000 K": 24.2}, "isochoric_specific_heat_at_298_K_J_per_g_K": 0.542, "mean_on_site_force_constant_N_per_m": {"K": 41, "Zr": 353, "Ge": 595, "O": 245}, "rms_displacement_along_one_axis_at_298_K_Å": {"K": 0.132, "Zr": 0.069, "Ge": 0.072, "O": 0.106}, "rms_displacement_along_one_axis_at_0_K_Å": {"K": 0.063, "Zr": 0.034, "Ge": 0.036, "O": 0.062}, "rms_displacement_by_axis_at_298_K_Å": {"K": {"a": 0.131, "b": 0.105, "c": 0.148}, "Zr": {"a": 0.066, "b": 0.068, "c": 0.074}, "Ge": {"a": 0.071, "b": 0.069, "c": 0.075}, "O": {"a": 0.111, "b": 0.097, "c": 0.108}}}, "structure": {"cell": {"a": 9.992, "b": 5.56, "c": 12.964, "beta": 105.21}, "sites": [["K", "8f", 0.1502, 0.2088, 0.6795], ["Zr", "4c", 0.25, 0.25, 0], ["Ge", "8f", 0.0363, 0.2811, 0.3781], ["O", "4e", 0, 0.1391, 0.25], ["O", "8f", 0.1221, 0.4488, 0.8716], ["O", "8f", 0.1268, 0.3404, 0.1022], ["O", "8f", 0.1319, 0.0599, 0.4587]], "relaxed_in": "r²SCAN", "starting_structure": "a measured one from the Crystallography Open Database"}, "ground_state": {"method": "r²SCAN", "program": "dft", "energy_above_hull_meV_per_atom": 0, "magnetic_order": "none"}, "notes_on_the_results": {"notes": ["The zone's boundary is listed only where a wave doubles the cell. The softest mode there has 58% of its kinetic energy on O, 20% on Zr and 13% on Ge. O moves furthest."]}, "run_times": {"this_property": ["r²SCAN single point, 41 runs (24 atoms, 32 k-points): 19 to 34 s each on 4 vCPUs (AMD EPYC), summing to 19 min.", "r²SCAN single point, 132 runs (48 atoms, 16 k-points): 11 to 25 s each on 16 vCPUs, summing to 36 min.", "r²SCAN DFPT permittivity and Born charges with their ground state (24 atoms, 32 k-points, further k-points of its own for the field's response): 30 s on 16 vCPUs (Intel Xeon).", "phonopy, phonon spectrum and thermal properties from given force constants (24 atoms): 14 s on 4 vCPUs (AMD EPYC).", "phonopy, phonon density of states from given force constants (24 atoms): 7 s on 4 vCPUs (AMD EPYC).", "phonopy, phonon dispersion from given force constants (24 atoms): 3 s on 4 vCPUs (AMD EPYC).", "Together these used 11 vCPU-hours."]}}